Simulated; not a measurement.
{"formula": "Mn3Si2Te6", "space_group": "P-31c", "property": "phonon spectrum", "method": {"name": "harmonic phonons by finite displacements in r²SCAN+rVV10", "program": "The DFT code for the forces and phonopy 4.13 for the interpolation, with our own scripts for the force constants and sums", "known_error": "In our tests of r²SCAN on magnetic insulators, mostly with a U, the highest optical frequency at Γ, without any longitudinal shift, was typically 1% from the measured one and at worst 35% (17 crystals), and the entropy, which lacks the spins' part, up to 22% too low (4)."}, "notes": ["The force constants are from frozen waves at 4 distinct wavevectors, on a superlattice that is at least 14 Å across.", "The LO–TO splitting is from Born charges and ε∞ found by perturbation theory with PBEsol+U, on the crystal as relaxed in PBEsol+U, with a U of 3.9 eV on Mn, so the longitudinal modes and the highest frequency are less sure than the rest.", "The sums over the modes are given whether or not the crystal survives to each temperature, and leave out anharmonicity, thermal expansion and the spins' part.", "The forces are those of its calculated ferrimagnetic order at 0 K.", "An instability between the calculated wavevectors could be missed, as could a weak one to a uniform strain.", "The Debye temperature is that of a Debye spectrum with the same mean frequency, and can lie far from the usual one, which rests on the sound waves.", "The dispersion's lines are in the reciprocal axes of the conventional cell, and run from Γ up to the wave that doubles the primitive cell. A point with * is interpolated, which is least sure for the lowest branches, and can make a real mode imaginary. At ζ = 0 the longitudinal modes have their shift for that direction.", "The values leave out spin–orbit coupling.", "The remaining notes are on the crystal's structure and ground state.", "Without a U, the gap in r²SCAN+rVV10 of a compound with moments on an open d shell can be several times too narrow.", "With spin–orbit coupling a gap in r²SCAN+rVV10 is usually too narrow, so it needn't be nearer the real one than the gap without.", "r²SCAN+rVV10 can choose the wrong magnetic order, or give one to a crystal that really has none."], "caution": "The crystal's structure or ground state is in some doubt; see the notes after the results.", "structure": {"cell": {"a": 7.026, "c": 14.075}, "sites": [["Mn", "2c", "1/3", "2/3", 0.25], ["Mn", "4f", "1/3", "2/3", 0.0018], ["Si", "4e", 0, 0, 0.0824], ["Te", "12i", 0.0024, 0.347, 0.6281]], "relaxed_in": "r²SCAN+rVV10", "starting_structure": "a calculated one from the Open Quantum Materials Database"}, "values": {"has_imaginary_modes": false, "highest_frequency_cm-1": 481, "optical_frequencies_at_gamma_cm-1": [34, 34, 48, 53, 56, 56, 62, 62, 62, 62, 65, 65, 66, 76, 77, 77, 87, 87, 90, 92, 92, 92, 97, 97, 101, 105, 105, 108, 110, 114, 114, 119, 119, 122, 130, 130, 135, 136, 136, 137, 142, 144, 144, 144, 144, 147, 147, 152, 167, 169, 169, 222, 229, 355, 355, 355, 355, 358, 358, 361, 361, 478, 481], "frequencies_at_zone_boundary_cm-1": {"A": [22, 22, 22, 22, 35, 35, 56, 56, 60, 60, 60, 60, 63, 63, 63, 63, 83, 83, 83, 83, 88, 88, 95, 95, 95, 95, 97, 97, 107, 107, 107, 107, 107, 107, 126, 126, 126, 126, 131, 131, 140, 140, 140, 140, 145, 145, 146, 146, 146, 146, 163, 163, 169, 169, 228, 228, 355, 355, 355, 355, 360, 360, 360, 360, 480, 480], "L": [43, 43, 48, 48, 56, 56, 58, 58, 60, 60, 62, 62, 65, 65, 71, 71, 74, 74, 80, 80, 83, 83, 85, 85, 93, 93, 99, 99, 101, 101, 105, 105, 109, 109, 123, 123, 127, 127, 132, 132, 138, 138, 141, 141, 143, 143, 147, 147, 151, 151, 158, 158, 160, 160, 220, 220, 361, 361, 363, 363, 366, 366, 370, 370, 480, 480], "M": [44, 44, 45, 46, 56, 56, 58, 58, 59, 60, 61, 63, 65, 68, 68, 70, 72, 76, 77, 78, 81, 85, 85, 90, 91, 94, 96, 100, 101, 103, 104, 106, 107, 115, 118, 125, 127, 128, 131, 132, 138, 138, 140, 140, 144, 144, 147, 147, 149, 150, 152, 158, 162, 164, 218, 221, 360, 362, 362, 364, 365, 367, 369, 370, 480, 481]}, "dispersion_cm-1": {"(ζ, 0, 0)": {"ζ = 0": [0, 0, 0, 34, 34, 48, 53, 56, 56, 62, 62, 62, 63, 65, 65, 65, 77, 77, 78, 87, 87, 90, 92, 92, 92, 97, 97, 101, 105, 106, 108, 110, 114, 114, 119, 122, 123, 130, 131, 135, 136, 136, 137, 142, 144, 144, 144, 147, 147, 152, 161, 167, 169, 169, 222, 229, 355, 355, 355, 358, 358, 361, 361, 364, 478, 481], "ζ = 1/4*": [25, 33, 42, 45, 48, 49, 52, 55, 60, 62, 63, 63, 65, 67, 70, 71, 75, 77, 80, 83, 85, 86, 86, 89, 91, 94, 95, 96, 100, 102, 102, 105, 108, 119, 119, 124, 126, 130, 131, 135, 137, 139, 141, 141, 142, 144, 147, 148, 150, 151, 161, 162, 163, 164, 219, 224, 358, 359, 360, 361, 362, 363, 365, 367, 480, 481], "ζ = 1/2": [44, 44, 45, 46, 56, 56, 58, 58, 59, 60, 61, 63, 65, 68, 68, 70, 72, 76, 77, 78, 81, 85, 85, 90, 91, 94, 96, 100, 101, 103, 104, 106, 107, 115, 118, 125, 127, 128, 131, 132, 138, 138, 140, 140, 144, 144, 147, 147, 149, 150, 152, 158, 162, 164, 218, 221, 360, 362, 362, 364, 365, 367, 369, 370, 480, 481]}, "(ζ, ζ, 0)": {"ζ = 0": [0, 0, 0, 34, 34, 48, 53, 56, 56, 62, 62, 62, 63, 65, 65, 65, 77, 77, 78, 87, 87, 90, 92, 92, 92, 97, 97, 101, 105, 106, 108, 110, 114, 114, 119, 122, 123, 130, 131, 135, 136, 136, 137, 142, 144, 144, 144, 147, 147, 152, 161, 167, 169, 169, 222, 229, 355, 355, 355, 358, 358, 361, 361, 364, 478, 481], "ζ = 1/3*": [46, 46, 50, 50, 53, 54, 56, 56, 58, 58, 61, 65, 67, 67, 67, 72, 72, 74, 74, 75, 81, 81, 82, 93, 93, 96, 99, 99, 106, 108, 108, 108, 115, 115, 116, 122, 128, 128, 132, 132, 133, 133, 135, 135, 142, 148, 148, 148, 150, 150, 155, 159, 159, 165, 218, 221, 363, 363, 364, 364, 367, 367, 368, 368, 480, 481], "ζ = 1/2": [44, 44, 45, 46, 56, 56, 58, 58, 59, 60, 61, 63, 65, 68, 68, 70, 72, 76, 77, 78, 81, 85, 85, 90, 91, 94, 96, 100, 101, 103, 104, 106, 107, 115, 118, 125, 127, 128, 131, 132, 138, 138, 140, 140, 144, 144, 147, 147, 149, 150, 152, 158, 162, 164, 218, 221, 360, 362, 362, 364, 365, 367, 369, 370, 480, 481]}, "(0, 0, ζ)": {"ζ = 0": [0, 0, 0, 34, 34, 48, 53, 56, 56, 62, 62, 62, 62, 65, 65, 65, 77, 77, 78, 87, 87, 92, 92, 92, 92, 97, 97, 101, 105, 105, 108, 110, 114, 114, 119, 119, 122, 130, 130, 136, 136, 137, 142, 144, 144, 144, 144, 147, 147, 152, 156, 167, 169, 169, 227, 229, 355, 355, 355, 355, 358, 358, 361, 361, 478, 481], "ζ = 1/4*": [12, 12, 18, 31, 31, 47, 52, 57, 57, 62, 62, 62, 63, 63, 64, 64, 79, 79, 82, 86, 86, 92, 93, 93, 94, 96, 96, 100, 105, 105, 106, 109, 111, 111, 122, 122, 125, 129, 129, 135, 137, 137, 142, 142, 143, 145, 145, 147, 147, 149, 159, 166, 169, 169, 227, 229, 355, 355, 355, 355, 359, 359, 360, 360, 479, 481], "ζ = 1/2": [22, 22, 22, 22, 35, 35, 56, 56, 60, 60, 60, 60, 63, 63, 63, 63, 83, 83, 83, 83, 88, 88, 95, 95, 95, 95, 97, 97, 107, 107, 107, 107, 107, 107, 126, 126, 126, 126, 131, 131, 140, 140, 140, 140, 145, 145, 146, 146, 146, 146, 163, 163, 169, 169, 228, 228, 355, 355, 355, 355, 360, 360, 360, 360, 480, 480]}}, "density_of_states": {"bin_width_cm-1": 25, "percent_of_modes": [0, 6, 20, 17, 11, 20, 8, 0, 3, 0, 0, 0, 0, 0, 12, 0, 0, 0, 0, 3]}, "mean_frequency_cm-1": 147, "mean_frequency_by_element_cm-1": {"Mn": 119, "Si": 331, "Te": 100}, "debye_temperature_of_the_mean_frequency_K": 282, "widest_gap_cm-1": 126, "branch_groups": [{"branches": 54, "range_cm-1": [0, 169], "kinetic_energy_percent": {"Te": 64, "Mn": 33}}, {"branches": 2, "range_cm-1": [218, 229], "kinetic_energy_percent": {"Si": 66, "Te": 30}}, {"branches": 8, "range_cm-1": [355, 370], "kinetic_energy_percent": {"Si": 89, "Te": 10}}, {"branches": 2, "range_cm-1": [478, 481], "kinetic_energy_percent": {"Si": 99}}], "zero_point_energy_meV_per_atom": 27.4, "vibrational_free_energy_meV_per_atom": {"50 K": 26, "100 K": 20, "200 K": -5, "298 K": -41, "600 K": -195, "1000 K": -458}, "vibrational_entropy_J_per_K_mol_atoms": {"50 K": 6.6, "100 K": 16.7, "200 K": 30.7, "298 K": 39.8, "600 K": 56.7, "1000 K": 69.3}, "isochoric_heat_capacity_J_per_K_mol_atoms": {"50 K": 11.0, "100 K": 17.8, "200 K": 22.1, "298 K": 23.5, "600 K": 24.6, "1000 K": 24.8}, "isochoric_specific_heat_at_298_K_J_per_g_K": 0.262, "mean_on_site_force_constant_N_per_m": {"Mn": 51, "Si": 203, "Te": 99}, "rms_displacement_along_one_axis_at_298_K_Å": {"Mn": 0.128, "Si": 0.099, "Te": 0.107}, "rms_displacement_along_one_axis_at_0_K_Å": {"Mn": 0.055, "Si": 0.05, "Te": 0.041}, "rms_displacement_by_axis_at_298_K_Å": {"Mn": {"c": 0.133, "perpendicular to c": 0.126}, "Si": {"c": 0.108, "perpendicular to c": 0.094}, "Te": {"c": 0.118, "perpendicular to c": 0.1}}}, "measured": ["Measured: Debye temperature 159 K (trigonal, single crystal, calorimetric, heat-pulse relaxation calorimetry).", "Measured: highest zone-centre phonon 486.7 cm⁻¹ (trigonal P-31c, single crystal, 100 K, polarised Raman)."], "ground_state": {"method": "r²SCAN+rVV10", "program": "dft", "energy_above_hull_meV_per_atom": 3, "magnetic_order": "ferrimagnetic"}, "notes_on_the_results": {"notes": ["The optical frequencies at Γ are without the shift of the longitudinal modes, which takes none above the highest.", "The zone's boundary is listed only where a wave doubles the cell. The softest mode there has 78% of its kinetic energy on Te and 17% on Mn, and moves the atoms mostly perpendicular to c.", "The remaining notes are on the crystal's structure and ground state.", "In rougher runs, whose k-points may differ, another magnetic order lies only 3.4 meV per Mn above the one that is given, and has a gap in r²SCAN+rVV10 that is about 0.4 eV wider.", "The ground state's band edges weren't searched for again with spin–orbit coupling, so its gap with that may be too wide."]}, "run_times": {"this_property": ["r²SCAN+rVV10 single point, 53 runs (spin-polarised): from 46 s (22 atoms, 144 k-points) to 12 min (44 atoms, 72 k-points) on 16 vCPUs, summing to 4.8 h.", "PBEsol+U single point (22 atoms, 32 k-points, spin-polarised): 30 s on 4 vCPUs (AMD EPYC).", "PBEsol+U single point, 2 runs (22 atoms, spin-polarised): 15 s (75 k-points) and 19 s (96 k-points) on 16 vCPUs (AMD EPYC).", "PBEsol+U relaxation (22 atoms, 32 k-points, spin-polarised, 6 steps): 23 s on 16 vCPUs (AMD EPYC).", "PBEsol+U single point with band energies, 2 runs (22 atoms, 75 k-points, spin-polarised): 24 s (bands at 10 k-points) and 40 s (bands at 35 k-points) on 16 vCPUs (AMD EPYC).", "PBEsol+U DFPT permittivity and Born charges with their ground state (22 atoms, 48 k-points, 360-point k-mesh for the field's response in a reduced basis, spin-polarised): 16 min on 32 vCPUs (Intel Xeon).", "phonopy, phonon spectrum and thermal properties from given force constants (22 atoms): 5 s on 4 vCPUs (AMD EPYC).", "phonopy, phonon density of states from given force constants (22 atoms): 2 s on 4 vCPUs (AMD EPYC).", "phonopy, phonon dispersion from given force constants (22 atoms): 2 s on 4 vCPUs (AMD EPYC).", "Together these used 86 vCPU-hours."]}}